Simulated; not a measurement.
{"material": "amorphous Ga₀.₉B₀.₁O₁.₅ on 4H-SiC", "family": "amorphous insulators on GaN and silicon carbide", "design": {"channel": "4H-SiC", "host": "Ga", "guest": "B", "share": 0.1, "nitrogen": 0}, "what": "one cell of amorphous Ga₀.₉B₀.₁O₁.₅", "formula": "Ga45B5O75", "method": "Quenched from the melt with the learned potential PET-MAD, which also gave the vibrations, and relaxed with its cell in r²SCAN (our DFT code). The gap with vibrations is from one snapshot, so its difference from the gap at rest is noisy. A gap is at Γ. It passes over one filled level for every 20 anions, and up to as many empty ones that are spread over fewer than ten atoms. The optical permittivity is from r²SCAN in VASP.", "check_against_measurements": {"summary": "Barriers for holes were compared with 18 photoemission values from three groups, mostly of simple oxides on GaN. A change of insulator within one group's values was 0.63 eV off, against 1.03 eV for predicting no change, but among the metal oxides alone it was hardly better than predicting no change. Barriers for electrons failed the same check (1.6 eV off, no better than no change), and oxynitrides, the interface's own dipole and the other properties are unchecked.", "properties": {"barrier for holes": {"bar": "missed, with an error in a change of 0.63 eV, where 0.5 was allowed and predicting no change gives 1.03", "least_change_taken_as_resolved": "0.65 eV"}}, "failed": {"barrier for electrons": "an error in a change of 1.63 eV, against a bar of 0.50 and 1.60 for predicting no change"}}, "known_limit": "Against 12 measured cases on GaN and SiC, ten of this method's conduction edges were within about 0.8 eV, as often high as low. MgO's was about 3 eV too low, and that of an oxide of Al and Ti 1.5 eV too high. So a change in the barrier for electrons between insulators was no better than predicting none.", "caveats": ["By our own rule, a cell is partly crystallised if its cations' strongest Bragg peak is over half a perfect crystal's. Glassy ones have 0.15 to 0.4 of it, and some lie between.", "The hybrid's gaps of these glasses can miss those of real films by about 2 eV either way. Silica's is 9.9 eV against a measured 8.9 (Afanas'ev and Stesmans, 2000), and MgO's barriers on GaN are 2.3 eV for holes and 0.1 for electrons, against a measured 1.2 and 2.8 (Supardan and colleagues, 2019)."], "quench_ps": 14.7, "partly_crystallised": false, "density_g_cm3": 4.902, "optical_permittivity_zz": 3.393, "gap_ev": {"r2scan": 2.728, "hse06": 3.897, "dielectric_dependent_pbe0": 5.091, "dielectric_dependent_pbe0_with_vibrations": 4.864}, "cations": {"B": {"anions_around": 3.0, "median_bond_angstrom": 1.386}, "Ga": {"anions_around": 4.644, "median_bond_angstrom": 1.903}}, "largest_force_left_ev_angstrom": 0.035, "structure_from_learned_potential": {"lattice_angstrom": [[11.43, 0.0, 0.0], [0.0, 11.43, 0.0], [0.0, 0.0, 11.43]], "sites_fractional": [["O", 0.3031, 0.6976, 0.2485], ["O", 0.3359, 0.7318, 0.4794], ["O", 0.6996, 0.5375, 0.2018], ["O", 0.3049, 0.9297, 0.8522], ["Ga", 0.7004, 0.2996, 0.6573], ["O", 0.4067, 0.3385, 0.5257], ["Ga", 0.7115, 0.6932, 0.8388], ["O", 0.2753, 0.5109, 0.0683], ["B", 0.5636, 0.1837, 0.3186], ["O", 0.2085, 0.864, 0.5839], ["O", 0.8296, 0.4152, 0.6301], ["O", 0.8659, 0.9095, 0.0057], ["Ga", 0.3266, 0.385, 0.6843], ["O", 0.5679, 0.9741, 0.8894], ["Ga", 0.2897, 0.9843, 0.0063], ["O", 0.1148, 0.3524, 0.0186], ["Ga", 0.1799, 0.4073, 0.1614], ["B", 0.1871, 0.6714, 0.8745], ["Ga", 0.2225, 0.279, 0.9081], ["Ga", 0.4883, 0.4826, 0.522], ["Ga", 0.3242, 0.6679, 0.0792], ["Ga", 0.7604, 0.8278, 0.0932], ["Ga", 0.0506, 0.1742, 0.0975], ["Ga", 0.5369, 0.5638, 0.2383], ["O", 0.9828, 0.2497, 0.7025], ["Ga", 0.9661, 0.721, 0.4329], ["Ga", 0.7688, 0.5423, 0.0487], ["O", 0.3125, 0.332, 0.2154], ["B", 0.3063, 0.7861, 0.5794], ["O", 0.0093, 0.3578, 0.4455], ["O", 0.6936, 0.1366, 0.0471], ["Ga", 0.5733, 0.0252, 0.0375], ["O", 0.3479, 0.2218, 0.7145], ["O", 0.2049, 0.1041, 0.0913], ["Ga", 0.6768, 0.0126, 0.7541], ["O", 0.3108, 0.8442, 0.0923], ["Ga", 0.6123, 0.4154, 0.883], ["Ga", 0.4656, 0.1177, 0.6595], ["O", 0.3681, 0.082, 0.5372], ["O", 0.0382, 0.9475, 0.7806], ["O", 0.7966, 0.3726, 0.0527], ["O", 0.4784, 0.9168, 0.3189], ["Ga", 0.083, 0.2345, 0.3641], ["Ga", 0.8889, 0.888, 0.841], ["O", 0.0211, 0.0915, 0.3983], ["O", 0.1002, 0.6376, 0.4571], ["O", 0.5759, 0.701, 0.3213], ["O", 0.9414, 0.1937, 0.9741], ["O", 0.5367, 0.7255, 0.8264], ["O", 0.7399, 0.6604, 0.6767], ["O", 0.1348, 0.0805, 0.5992], ["Ga", 0.2496, 0.1945, 0.5707], ["Ga", 0.6459, 0.8875, 0.3067], ["O", 0.156, 0.1461, 0.8602], ["O", 0.2156, 0.4105, 0.8132], ["O", 0.4745, 0.5944, 0.0946], ["O", 0.6158, 0.1631, 0.6828], ["O", 0.961, 0.4318, 0.8581], ["O", 0.565, 0.3727, 0.0374], ["Ga", 0.4139, 0.4429, 0.0172], ["O", 0.7694, 0.002, 0.3479], ["Ga", 0.1305, 0.9698, 0.4635], ["Ga", 0.3477, 0.1943, 0.1338], ["Ga", 0.1861, 0.8789, 0.7479], ["O", 0.5199, 0.9657, 0.6797], ["Ga", 0.7256, 0.0779, 0.4841], ["O", 0.5785, 0.6197, 0.5148], ["O", 0.0417, 0.5295, 0.6514], ["B", 0.5955, 0.7091, 0.4408], ["O", 0.9402, 0.0655, 0.1587], ["O", 0.1782, 0.3513, 0.6057], ["O", 0.2354, 0.2256, 0.4097], ["O", 0.7781, 0.7973, 0.252], ["O", 0.4622, 0.4733, 0.8579], ["O", 0.1446, 0.7202, 0.7706], ["O", 0.4756, 0.4675, 0.3514], ["Ga", 0.9154, 0.3007, 0.5601], ["O", 0.4209, 0.0622, 0.0692], ["Ga", 0.2446, 0.6386, 0.3835], ["Ga", 0.7361, 0.5393, 0.576], ["Ga", 0.8394, 0.0708, 0.0039], ["Ga", 0.3445, 0.354, 0.3745], ["O", 0.9364, 0.5483, 0.0921], ["O", 0.6547, 0.8099, 0.4715], ["O", 0.3824, 0.5322, 0.6486], ["Ga", 0.0686, 0.3924, 0.7373], ["Ga", 0.4649, 0.8726, 0.7977], ["O", 0.9289, 0.7709, 0.5872], ["Ga", 0.0445, 0.4961, 0.9787], ["O", 0.941, 0.6521, 0.2708], ["O", 0.5794, 0.1177, 0.4192], ["Ga", 0.9867, 0.6732, 0.7083], ["O", 0.0714, 0.2826, 0.2157], ["O", 0.7195, 0.532, 0.8898], ["O", 0.6142, 0.4284, 0.6113], ["Ga", 0.4071, 0.0448, 0.39], ["Ga", 0.8576, 0.3181, 0.9093], ["O", 0.4466, 0.168, 0.2803], ["Ga", 0.3376, 0.8556, 0.257], ["O", 0.9069, 0.7229, 0.8357], ["O", 0.758, 0.9781, 0.6026], ["Ga", 0.9264, 0.9952, 0.304], ["O", 0.7184, 0.3051, 0.8256], ["O", 0.2586, 0.9671, 0.3505], ["Ga", 0.4204, 0.6246, 0.7782], ["O", 0.7362, 0.851, 0.7757], ["Ga", 0.7772, 0.6413, 0.296], ["O", 0.3062, 0.6724, 0.8982], ["O", 0.8205, 0.0504, 0.835], ["O", 0.3558, 0.285, 0.9944], ["Ga", 0.6764, 0.2847, 0.1151], ["O", 0.0139, 0.8733, 0.3815], ["O", 0.6438, 0.2507, 0.2665], ["Ga", 0.7624, 0.812, 0.6094], ["B", 0.9953, 0.577, 0.1965], ["O", 0.2429, 0.4797, 0.4082], ["O", 0.112, 0.6357, 0.9568], ["O", 0.1013, 0.5343, 0.2203], ["Ga", 0.0556, 0.1075, 0.7437], ["O", 0.784, 0.2189, 0.5295], ["O", 0.3616, 0.773, 0.6859], ["O", 0.7313, 0.7002, 0.0104], ["O", 0.6334, 0.9179, 0.1395], ["O", 0.8168, 0.6121, 0.4478], ["Ga", 0.1103, 0.4772, 0.506]]}, "structure_after_r2scan": {"lattice_angstrom": [[11.404, 0.171, -0.032], [0.171, 11.366, 0.078], [-0.032, 0.078, 11.479]], "sites_fractional": [["O", 0.3022, 0.6991, 0.2474], ["O", 0.3308, 0.7258, 0.4773], ["O", 0.6976, 0.5336, 0.2021], ["O", 0.3104, 0.9281, 0.8512], ["Ga", 0.7016, 0.2979, 0.6589], ["O", 0.4086, 0.3413, 0.5258], ["Ga", 0.7109, 0.6938, 0.8399], ["O", 0.278, 0.5133, 0.0707], ["B", 0.5635, 0.1804, 0.3178], ["O", 0.1994, 0.8604, 0.5783], ["O", 0.8308, 0.4106, 0.6338], ["O", 0.871, 0.9062, 0.0087], ["Ga", 0.3244, 0.3845, 0.6802], ["O", 0.5731, 0.9762, 0.8898], ["Ga", 0.2881, 0.991, 0.0009], ["O", 0.1173, 0.3541, 0.0184], ["Ga", 0.1815, 0.4103, 0.1603], ["B", 0.1855, 0.6687, 0.8747], ["Ga", 0.2258, 0.2786, 0.9092], ["Ga", 0.4863, 0.487, 0.5224], ["Ga", 0.3227, 0.6718, 0.0789], ["Ga", 0.7631, 0.8277, 0.0948], ["Ga", 0.0513, 0.1797, 0.0985], ["Ga", 0.5342, 0.5642, 0.2384], ["O", 0.9881, 0.2473, 0.708], ["Ga", 0.96, 0.7223, 0.4297], ["Ga", 0.7666, 0.5417, 0.0514], ["O", 0.3132, 0.3315, 0.2177], ["B", 0.2994, 0.7821, 0.5742], ["O", 0.0058, 0.357, 0.4469], ["O", 0.697, 0.1375, 0.045], ["Ga", 0.5758, 0.0296, 0.0355], ["O", 0.3474, 0.2203, 0.7116], ["O", 0.2061, 0.1087, 0.0944], ["Ga", 0.6797, 0.0133, 0.7553], ["O", 0.3073, 0.8488, 0.0903], ["Ga", 0.6133, 0.4171, 0.8835], ["Ga", 0.4672, 0.117, 0.6572], ["O", 0.3695, 0.0799, 0.5364], ["O", 0.0467, 0.9429, 0.7856], ["O", 0.8, 0.3701, 0.0541], ["O", 0.4773, 0.9145, 0.317], ["Ga", 0.0829, 0.2366, 0.363], ["Ga", 0.8931, 0.8851, 0.8437], ["O", 0.021, 0.0933, 0.3964], ["O", 0.0965, 0.6383, 0.4551], ["O", 0.5832, 0.6956, 0.3234], ["O", 0.9468, 0.192, 0.9696], ["O", 0.5354, 0.7254, 0.8242], ["O", 0.7393, 0.6598, 0.6787], ["O", 0.1335, 0.0807, 0.5996], ["Ga", 0.247, 0.192, 0.5709], ["Ga", 0.6472, 0.891, 0.3067], ["O", 0.1689, 0.1401, 0.8645], ["O", 0.2146, 0.4087, 0.811], ["O", 0.4752, 0.6, 0.0945], ["O", 0.6152, 0.1645, 0.6866], ["O", 0.9601, 0.4339, 0.8579], ["O", 0.5678, 0.3747, 0.0377], ["Ga", 0.4153, 0.4451, 0.0166], ["O", 0.7713, 0.0034, 0.3473], ["Ga", 0.1278, 0.9686, 0.462], ["Ga", 0.3492, 0.1945, 0.1345], ["Ga", 0.1956, 0.8699, 0.7458], ["O", 0.5225, 0.9639, 0.6807], ["Ga", 0.7283, 0.0784, 0.4834], ["O", 0.5698, 0.6272, 0.5215], ["O", 0.037, 0.5292, 0.6482], ["B", 0.5937, 0.7111, 0.4432], ["O", 0.9415, 0.0697, 0.1575], ["O", 0.1769, 0.3516, 0.6043], ["O", 0.2358, 0.2265, 0.4105], ["O", 0.7773, 0.7956, 0.254], ["O", 0.4626, 0.4773, 0.8592], ["O", 0.1437, 0.7138, 0.7682], ["O", 0.4725, 0.4711, 0.3527], ["Ga", 0.9183, 0.2952, 0.5637], ["O", 0.4213, 0.063, 0.0638], ["Ga", 0.2396, 0.6377, 0.3791], ["Ga", 0.7366, 0.5383, 0.5797], ["Ga", 0.845, 0.0699, 0.0034], ["Ga", 0.3445, 0.3547, 0.3757], ["O", 0.9345, 0.5492, 0.0924], ["O", 0.652, 0.8125, 0.4704], ["O", 0.3803, 0.5324, 0.6501], ["Ga", 0.067, 0.393, 0.7368], ["Ga", 0.4701, 0.8773, 0.8032], ["O", 0.9243, 0.7714, 0.5834], ["Ga", 0.0408, 0.4988, 0.9774], ["O", 0.9341, 0.645, 0.2741], ["O", 0.5799, 0.1169, 0.4206], ["Ga", 0.9862, 0.6741, 0.7052], ["O", 0.0694, 0.2877, 0.2156], ["O", 0.7196, 0.5322, 0.8925], ["O", 0.615, 0.4295, 0.61], ["Ga", 0.4039, 0.0424, 0.3894], ["Ga", 0.8591, 0.3197, 0.9087], ["O", 0.448, 0.1625, 0.2777], ["Ga", 0.3356, 0.8578, 0.2537], ["O", 0.9105, 0.7198, 0.8355], ["O", 0.7571, 0.9779, 0.6032], ["Ga", 0.9275, 0.9985, 0.3018], ["O", 0.7199, 0.3052, 0.8261], ["O", 0.2567, 0.9672, 0.3502], ["Ga", 0.4175, 0.6273, 0.7767], ["O", 0.738, 0.8503, 0.7776], ["Ga", 0.769, 0.6379, 0.2987], ["O", 0.3046, 0.6731, 0.8988], ["O", 0.8246, 0.0475, 0.8356], ["O", 0.3588, 0.2875, 0.9958], ["Ga", 0.68, 0.2838, 0.1162], ["O", 0.0125, 0.8725, 0.3779], ["O", 0.6421, 0.2479, 0.2653], ["Ga", 0.7592, 0.8123, 0.6104], ["B", 0.9925, 0.577, 0.1966], ["O", 0.2382, 0.4784, 0.406], ["O", 0.1118, 0.6353, 0.9581], ["O", 0.1028, 0.5395, 0.2173], ["Ga", 0.0649, 0.1031, 0.7497], ["O", 0.7867, 0.2165, 0.5325], ["O", 0.3518, 0.7741, 0.6834], ["O", 0.7312, 0.7023, 0.0108], ["O", 0.6353, 0.9215, 0.1401], ["O", 0.8119, 0.6099, 0.4505], ["Ga", 0.1057, 0.4767, 0.5035]]}, "run_times": ["r²SCAN and HSE06 on the channel's crystal in our DFT code (8 atoms): 8 s on 16 vCPUs (Intel Xeon).", "melt, quench and vibrations of the glass with PET-MAD, 6 runs (125 atoms): 2,130 to 3,550 s each on 4 vCPUs (AMD EPYC).", "r²SCAN relaxation of the glass in our DFT code, 6 runs (125 atoms): 171 to 814 s each on 16 vCPUs (AMD EPYC, Intel Xeon).", "levels of the glass in our DFT code, once with HSE06 and twice with dielectric-dependent PBE0, 6 runs (125 atoms): 427 to 790 s each on 16 vCPUs (AMD EPYC, Intel Xeon).", "melt and quench of the insulator on the channel with PET-MAD, 10 runs (300 atoms): 989 to 1,889 s each on 16 vCPUs (AMD EPYC).", "r²SCAN relaxation of the stack in our DFT code, 10 runs (396 atoms): 195 to 596 s each on 16 vCPUs (AMD EPYC, Intel Xeon)."]}